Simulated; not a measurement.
{"material": "amorphous SiO₂/largely crystalline HfO₂ with an oxide layer of 75% Sn and 25% Lu", "family": "dipole layers between amorphous silica and largely crystalline hafnia", "design": {"dopant": "Lu", "codopant": "Sn", "share": 75}, "added_cations_1e14_per_cm2": {"Lu": 1.81, "Sn": 5.44}, "method": "Learned potentials made this structure. NEP89 quenched the two films, and PET-MAD relaxed them, and then, with every mass set to 25 u, melted the middle of the stack at 5000 K, held it at 3200 K for 4.5 ps, cooled it to 1400 K in 9 ps and then to 100 K, and relaxed it. r²SCAN at 500 eV (PAW, Γ point, dipole correction) then relaxed it for up to 12 steps, towards 0.12 eV/Å. Atoms tagged 0 stayed where the potentials put them, and those tagged 2 moved as one body. The undoped stacks' and crystalline oxides' values were calculated beforehand in the DFT code, with the same PAW files. A threshold shift is the vacuum step of a blank, which is the same stack with a layer of HfO₂, less this stack's.", "check_against_measurements": "This method missed its check: for six elements, differences between mean shifts were 0.32 V off, where 0.25 was allowed and predicting no change gives 0.44. That supports a large change's direction, and not its size. The other quantities are unchecked. No measured shift was compared for Lu. No measured shift was compared for Sn.", "limits": "There is no silicon channel, gate metal or fixed charge, and the layer was put at the interface by hand. The potentials have no explicit long-range electrostatics. PET-MAD's energies favour large dipoles more than r²SCAN's do, so it probably exaggerates differences between layers. The slab's free faces can set its gap. The melt's height is fixed by an assumed volume for each oxide, which the added thickness mostly repeats.", "note": "This is one small glass. Its step scatters from glass to glass by 0.6 to 1.2 V, depending on the layer, so only the mean of many is a prediction. A state's shares are as the DFT code divides it among the atoms, and another division would give other shares.", "zero_of_the_shifts": "The blank only adds HfO₂ to HfO₂, which should shift nothing, yet its vacuum step lies 0.26 ± 0.05 V from that of the stack with no layer, for an unknown cause. So the zero of these shifts is unsure by about that much, and those from the blank were mostly more negative than the measured ones. This layer's mean shift is negative from the blank and positive from the stack with no layer, so the calculation doesn't show which way it moves a threshold.", "threshold_shift_of_all_cells_V": {"mean": -0.09, "standard_error": 0.071, "cells": 122, "mean_from_the_stack_with_no_layer": 0.162}, "r2SCAN": {"vacuum_step_hafnia_less_silica_eV": -0.952, "slab_gap_eV": 2.852, "highest_filled_state_shares": {"O": 0.96, "Si": 0.0, "Hf": 0.04, "Sn": 0.0, "Lu": 0.0}, "lowest_empty_state_shares": {"O": 0.57, "Si": 0.04, "Hf": 0.04, "Sn": 0.33, "Lu": 0.02}, "threshold_shift_V": 0.184, "largest_force_left_eV_per_angstrom": 0.094, "dopants": {"Lu": {"effective_coordination_number": 4.28, "oxygen_bond_angstrom": 2.17, "share_of_its_oxygens_on_Si": 0.33, "share_of_its_oxygens_on_Hf": 0.56}, "Sn": {"effective_coordination_number": 4.87, "oxygen_bond_angstrom": 2.016, "share_of_its_oxygens_on_Si": 0.36, "share_of_its_oxygens_on_Hf": 0.71}}, "Si_O_Si_bridges": 38, "oxygens_on_one_Si": 19, "O_O_bonds": 0}, "structure_from_the_learned_potentials": {"cell_angstrom": [10.5, 10.5, 29.0], "elements": "O Si Si O O Si Si O O Si O O O O O O Si Si O O O O O Si O O O O O Si O O Si Si Si O O O O O Si O Si O O Si O Si O O O O O O Si Si Si O Si O Si O O O O O Si Si Si O O O O O Hf O O O O O Hf O Hf O Hf O O O O Hf O O O O O Hf O Hf Hf O Hf O O Hf Hf O O O O Hf O O Hf O O Hf Hf O Hf Hf O Hf Hf O O O Hf O O O O Hf O Hf O O Hf Hf O O O O O O Sn O O O O Sn O O Sn O Sn O Lu O O Lu Sn O O O O O Sn", "tags": "10001001011011011111001100001111101001110010110010011001110010110010011122221221212122121122222112222121121211221221121211111121211221122211111111111111111111111111111", "positions_angstrom": [[0.257, 4.073, 12.027], [0.858, 0.258, 6.404], [0.683, 7.931, 6.056], [0.767, 7.976, 7.686], [5.03, 2.45, 11.984], [5.648, 7.048, 6.311], [1.409, 3.101, 6.469], [9.682, 7.331, 14.31], [6.904, 7.275, 5.258], [4.338, 2.574, 13.437], [9.264, 7.279, 11.115], [8.52, 2.298, 7.931], [4.669, 3.856, 14.404], [4.353, 0.379, 10.607], [2.857, 6.079, 7.776], [2.778, 3.116, 13.251], [0.749, 7.62, 13.945], [5.66, 1.181, 11.158], [8.245, 4.924, 11.708], [0.756, 8.274, 12.431], [10.346, 3.455, 6.211], [1.143, 9.414, 5.522], [0.071, 2.067, 17.399], [10.264, 3.234, 16.285], [4.306, 6.373, 5.655], [8.108, 4.556, 6.71], [7.948, 8.412, 7.343], [8.141, 2.042, 5.458], [4.633, 8.397, 11.373], [7.748, 2.672, 9.305], [4.74, 3.248, 18.434], [1.881, 4.88, 9.905], [5.138, 6.814, 11.157], [8.178, 8.204, 5.722], [4.248, 9.371, 9.978], [1.36, 10.481, 7.927], [1.685, 6.778, 5.528], [1.926, 2.17, 10.564], [5.8, 9.383, 9.21], [6.268, 2.099, 16.461], [8.206, 0.493, 6.012], [6.148, 6.028, 7.459], [7.214, 2.935, 15.386], [6.993, 0.261, 7.107], [1.491, 8.653, 14.957], [9.986, 8.662, 11.509], [1.627, 2.932, 8.056], [8.802, 3.104, 6.535], [10.49, 9.278, 10.05], [5.395, 8.51, 7.04], [6.852, 3.969, 8.961], [9.025, 3.01, 10.225], [4.295, 6.353, 9.881], [9.749, 0.4, 6.526], [2.838, 5.842, 6.182], [2.254, 3.301, 9.49], [8.166, 6.22, 10.677], [6.544, 7.47, 14.041], [6.639, 9.308, 7.775], [1.596, 1.596, 5.836], [9.243, 3.618, 11.707], [2.412, 4.269, 5.896], [2.755, 9.014, 9.44], [6.746, 1.629, 10.034], [9.667, 7.594, 5.533], [8.064, 9.692, 5.017], [3.271, 5.361, 9.161], [0.899, 9.18, 8.777], [7.376, 5.182, 8.027], [8.37, 5.95, 9.073], [9.199, 2.243, 12.614], [3.809, 3.792, 9.095], [4.652, 6.743, 22.172], [4.322, 8.492, 23.982], [3.173, 10.243, 23.556], [7.131, 4.993, 23.936], [1.644, 3.463, 19.014], [9.575, 8.496, 23.98], [7.173, 10.246, 21.977], [10.361, 6.862, 18.596], [0.51, 1.493, 22.45], [2.415, 9.876, 19.182], [5.766, 4.992, 22.458], [4.865, 5.835, 12.392], [3.176, 3.242, 23.554], [1.878, 4.998, 23.933], [3.093, 5.666, 19.394], [7.179, 6.737, 21.975], [4.295, 8.358, 18.375], [5.048, 6.713, 19.534], [4.649, 3.243, 22.163], [4.648, 10.246, 22.172], [9.901, 6.746, 22.167], [1.877, 1.493, 23.922], [9.574, 4.998, 23.983], [9.205, 10.329, 19.981], [1.165, 0.722, 13.359], [8.429, 6.743, 23.56], [5.764, 1.495, 22.461], [9.572, 1.489, 23.978], [8.428, 3.244, 23.565], [2.014, 7.353, 17.395], [1.924, 3.247, 21.97], [3.641, 3.635, 19.983], [9.599, 3.202, 19.152], [7.18, 3.243, 21.978], [5.298, 0.388, 18.048], [9.9, 3.247, 22.174], [6.976, 2.262, 13.973], [8.197, 0.618, 13.397], [9.894, 10.243, 22.162], [7.133, 8.493, 23.928], [1.408, 5.379, 18.238], [1.924, 10.24, 21.969], [1.928, 6.742, 21.97], [1.63, 1.278, 18.677], [7.218, 5.655, 17.413], [4.318, 1.497, 23.982], [2.474, 4.71, 14.728], [3.176, 6.742, 23.558], [2.394, 4.886, 16.647], [8.98, 6.928, 20.128], [3.847, 7.593, 16.62], [0.143, 1.537, 20.189], [7.217, 6.351, 19.272], [8.799, 2.826, 15.708], [0.515, 4.997, 22.455], [8.248, 1.462, 19.235], [1.881, 8.495, 23.927], [10.462, 10.14, 18.279], [0.108, 8.544, 20.443], [8.428, 10.242, 23.559], [7.13, 1.497, 23.937], [4.399, 10.183, 19.756], [9.357, 10.2, 14.912], [4.321, 4.989, 23.977], [0.514, 8.496, 22.452], [5.762, 8.494, 22.458], [10.103, 4.469, 17.371], [5.705, 1.273, 20.354], [5.272, 4.905, 20.43], [3.205, 1.566, 19.884], [5.413, 8.511, 20.446], [7.92, 7.27, 16.605], [5.686, 5.652, 14.186], [8.987, 9.726, 12.169], [6.954, 4.615, 15.47], [7.726, 3.765, 18.326], [6.705, 6.878, 10.836], [4.517, 0.726, 16.254], [4.369, 9.278, 15.589], [2.556, 0.93, 16.737], [8.22, 8.403, 15.039], [1.482, 6.173, 13.968], [1.039, 8.522, 18.671], [6.404, 0.213, 12.243], [5.282, 9.321, 13.549], [4.015, 6.316, 15.018], [6.934, 9.93, 14.647], [0.929, 0.123, 15.274], [1.138, 2.34, 12.375], [4.373, 1.128, 14.244], [5.309, 6.215, 17.463], [9.916, 4.904, 20.166], [0.828, 3.374, 15.094], [8.195, 8.722, 19.73], [6.392, 2.156, 18.65]]}, "structure_after_r2SCAN": {"cell_angstrom": [10.5, 10.5, 29.0], "elements": "O Si Si O O Si Si O O Si O O O O O O Si Si O O O O O Si O O O O O Si O O Si Si Si O O O O O Si O Si O O Si O Si O O O O O O Si Si Si O Si O Si O O O O O Si Si Si O O O O O Hf O O O O O Hf O Hf O Hf O O O O Hf O O O O O Hf O Hf Hf O Hf O O Hf Hf O O O O Hf O O Hf O O Hf Hf O Hf Hf O Hf Hf O O O Hf O O O O Hf O Hf O O Hf Hf O O O O O O Sn O O O O Sn O O Sn O Sn O Lu O O Lu Sn O O O O O Sn", "tags": "10001001011011011111001100001111101001110010110010011001110010110010011122221221212122121122222112222121121211221221121211111121211221122211111111111111111111111111111", "positions_angstrom": [[0.196, 4.356, 12.028], [0.858, 0.258, 6.404], [0.683, 7.931, 6.056], [0.767, 7.976, 7.686], [5.071, 2.615, 11.892], [5.648, 7.048, 6.311], [1.409, 3.101, 6.469], [9.782, 7.557, 14.195], [6.904, 7.275, 5.258], [4.4, 2.85, 13.348], [9.229, 7.383, 11.133], [8.52, 2.298, 7.931], [4.797, 4.129, 14.307], [4.338, 0.483, 10.558], [2.857, 6.079, 7.776], [2.879, 3.464, 13.122], [0.824, 7.958, 13.845], [5.642, 1.291, 11.122], [8.158, 5.041, 11.674], [0.782, 8.569, 12.313], [10.346, 3.455, 6.211], [1.143, 9.414, 5.522], [0.321, 2.42, 17.127], [10.455, 3.645, 16.103], [4.306, 6.373, 5.655], [8.108, 4.556, 6.71], [7.948, 8.412, 7.343], [8.141, 2.042, 5.458], [4.62, 8.483, 11.328], [7.78, 2.704, 9.306], [4.978, 3.668, 18.279], [1.783, 4.95, 9.86], [5.141, 6.917, 11.056], [8.178, 8.204, 5.722], [4.222, 9.461, 9.953], [1.36, 10.481, 7.927], [1.685, 6.778, 5.528], [1.774, 2.307, 10.658], [5.763, 9.436, 9.185], [6.508, 2.386, 16.358], [8.206, 0.493, 6.012], [6.148, 6.028, 7.459], [7.4, 3.227, 15.264], [6.993, 0.261, 7.107], [1.453, 9.005, 14.897], [9.936, 8.801, 11.451], [1.627, 2.932, 8.056], [8.802, 3.104, 6.535], [10.383, 9.345, 9.958], [5.395, 8.51, 7.04], [6.852, 3.969, 8.961], [9.042, 3.151, 10.194], [4.221, 6.428, 9.855], [9.749, 0.4, 6.526], [2.838, 5.842, 6.182], [2.162, 3.353, 9.52], [8.149, 6.33, 10.626], [6.748, 7.654, 13.816], [6.639, 9.308, 7.775], [1.596, 1.596, 5.836], [9.235, 3.79, 11.667], [2.412, 4.269, 5.896], [2.714, 9.068, 9.462], [6.8, 1.648, 10.036], [9.667, 7.594, 5.533], [8.064, 9.692, 5.017], [3.213, 5.392, 9.182], [0.899, 9.18, 8.777], [7.376, 5.182, 8.027], [8.386, 5.972, 9.047], [9.284, 2.395, 12.558], [3.743, 3.826, 9.194], [4.879, 7.196, 22.016], [4.549, 8.946, 23.826], [3.4, 10.696, 23.401], [7.358, 5.446, 23.78], [1.832, 3.858, 18.822], [9.802, 8.949, 23.824], [7.4, 10.7, 21.821], [10.562, 7.27, 18.512], [0.737, 1.947, 22.294], [2.601, 10.294, 19.095], [5.993, 5.446, 22.302], [4.97, 5.92, 12.289], [3.403, 3.696, 23.398], [2.106, 5.452, 23.777], [3.263, 6.061, 19.258], [7.406, 7.19, 21.819], [4.424, 8.704, 18.258], [5.233, 7.156, 19.437], [4.876, 3.696, 22.008], [4.875, 10.699, 22.016], [10.128, 7.2, 22.011], [2.104, 1.947, 23.767], [9.801, 5.452, 23.827], [9.41, 10.745, 19.84], [1.191, 1.159, 13.642], [8.656, 7.197, 23.404], [5.992, 1.949, 22.305], [9.799, 1.942, 23.822], [8.655, 3.698, 23.409], [2.137, 7.756, 17.268], [2.151, 3.7, 21.814], [3.869, 4.058, 19.821], [9.808, 3.607, 19.006], [7.407, 3.697, 21.822], [5.473, 0.723, 17.914], [10.127, 3.701, 22.018], [7.101, 2.528, 13.873], [8.187, 0.801, 13.322], [10.121, 10.697, 22.006], [7.36, 8.946, 23.772], [1.584, 5.795, 18.095], [2.151, 10.694, 21.813], [2.156, 7.196, 21.814], [1.86, 1.704, 18.524], [7.316, 5.953, 17.314], [4.546, 1.951, 23.826], [2.68, 5.13, 14.557], [3.403, 7.196, 23.402], [2.636, 5.43, 16.476], [9.144, 7.335, 19.989], [3.986, 7.811, 16.546], [0.338, 1.948, 20.016], [7.402, 6.75, 19.13], [9.0, 3.206, 15.529], [0.742, 5.451, 22.299], [8.461, 1.846, 19.049], [2.108, 8.949, 23.771], [10.688, 10.543, 18.034], [0.318, 9.029, 20.296], [8.655, 10.696, 23.403], [7.357, 1.951, 23.781], [4.575, 10.601, 19.637], [9.334, 10.466, 14.849], [4.548, 5.442, 23.821], [0.741, 8.95, 22.296], [5.989, 8.948, 22.302], [10.312, 4.836, 17.235], [5.911, 1.702, 20.195], [5.469, 5.336, 20.285], [3.421, 1.999, 19.733], [5.648, 8.965, 20.291], [8.052, 7.527, 16.483], [5.885, 5.865, 14.032], [8.936, 9.861, 12.119], [7.097, 4.891, 15.362], [7.931, 4.136, 18.199], [6.69, 7.015, 10.664], [4.667, 0.955, 16.12], [4.452, 9.512, 15.514], [2.76, 1.267, 16.667], [8.315, 8.627, 14.901], [1.701, 6.592, 13.798], [1.245, 8.942, 18.546], [6.36, 0.345, 12.233], [5.315, 9.375, 13.488], [4.272, 6.722, 14.802], [6.939, 10.098, 14.581], [0.858, 0.412, 15.489], [1.117, 2.675, 12.516], [4.45, 1.438, 14.185], [5.432, 6.529, 17.383], [10.092, 5.3, 20.009], [0.991, 3.922, 14.914], [8.419, 9.137, 19.558], [6.592, 2.513, 18.473]]}, "run_times": ["melt and quench of 2 cells with the learned potential PET-MAD, 64 runs (167 atoms): 2,305 to 6,877 s each on 4 vCPUs (AMD EPYC, Intel Xeon).", "r²SCAN relaxation, 128 runs (167 atoms): 154 to 1,148 s each on 16 vCPUs (AMD EPYC, Intel Xeon).", "HSE06 single point, 4 runs (167 atoms): 559 to 958 s each on 16 vCPUs (AMD EPYC, Intel Xeon)."]}